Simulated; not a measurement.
{"formula": "RbAuS3", "space_group": "C2/c", "property": "band gap", "method": {"name": "HSE06, without phonons or spin–orbit coupling, but for the values that name the coupling", "program": "dft", "known_error": "In our tests on 150 semiconductors to which it gave 1 to 4 eV, HSE06 missed the measured gap by 0.3 eV on average, and was up to about 1 eV too narrow in ionic ones."}, "notes": ["HSE06's band edges were sought on its k-mesh, at points where the ground state's bands lie at or near their edges, and where its own levels pointed to a narrower gap. So a place that symmetry doesn't fix is usually taken from those bands, and is only rough.", "The change that spin–orbit coupling makes to the gap is from HSE06 made self-consistent with it.", "Coordinates of k are in the reciprocal axes of the conventional cell."], "structure": {"cell": {"a": 6.262, "b": 12.578, "c": 7.169, "beta": 108.4}, "sites": [["Rb", "4e", 0, 0.1473, 0.25], ["Au", "4e", 0, 0.4217, 0.25], ["S", "4e", 0, 0.8104, 0.25], ["S", "8f", 0.2474, 0.4101, 0.0734]], "relaxed_in": "r²SCAN+rVV10", "starting_structure": "a calculated one, made by putting other elements into a structure from the Materials Project or the Crystallography Open Database and relaxing it with the learned potential PET-OMat"}, "values": {"band_gap_eV": 2.77, "gap_type": "indirect", "valence_top_at": "near k = (0.22, 1, 0.19)", "conduction_bottom_at": "zone-boundary point k = (0, 1, 0)", "least_direct_gap_eV": 2.95, "least_direct_gap_at": "near k = (0.4, 1, −0.41)", "band_gap_with_spin_orbit_eV": 2.77, "least_direct_gap_with_spin_orbit_eV": 2.91}, "ground_state": {"method": "r²SCAN+rVV10", "program": "dft", "energy_above_hull_meV_per_atom": 34, "band_gap_eV": 2.08, "band_gap_with_spin_orbit_eV": 2.08, "magnetic_order": "none"}, "run_times": {"this_property": ["HSE06 single point with band energies, 2 runs (10 atoms): 12 s (36 k-points, bands at 8 k-points) and 13 s (20 k-points, bands at 2 k-points) on 16 vCPUs.", "HSE06+SOC single point with band energies (10 atoms, 20 k-points, bands at 2 k-points): 93 s on 16 vCPUs (Intel Xeon).", "Together these used 31 vCPU-minutes."]}}